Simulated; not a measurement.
{"formula": "Ti2Nb3Si4", "space_group": "P2_1/c", "property": "electric field gradients and quadrupole couplings", "method": {"name": "r²SCAN", "program": "dft", "known_error": "In our tests on 74 crystals, 83 quadrupole couplings of various elements lay typically 10% from the measured ones, and within 25% four times in five, though small ones can be far off."}, "notes": ["The gradients are for atoms at rest. Vzz is the tensor's principal value of largest size. A coupling is the size of eQVzz/h, for the isotope's tabulated quadrupole moment Q (Stone, IAEA, INDC(NDS)-0833, 2021). A site's number counts its element's sites in the structure's order."], "caution": "Some of these results are doubtful; see the notes after them.", "values": {"sites": {"Ti": {"Vzz_1e21_V_per_m2": 1.75, "asymmetry": 0.24, "isotope": "49Ti", "quadrupole_coupling_size_MHz": 10.5, "highest_NQR_line_MHz": 2.23}, "Nb1": {"Vzz_1e21_V_per_m2": 5.49, "asymmetry": 0.35, "Vzz_axis": "at 90° to its shortest bond (to Si)", "isotope": "93Nb", "quadrupole_coupling_size_MHz": 42.5, "highest_NQR_line_MHz": 7.01}, "Nb2": {"Vzz_1e21_V_per_m2": -3.38, "asymmetry": 0.92, "Vzz_axis": "at 25° to its shortest bond (to Si)", "isotope": "93Nb", "quadrupole_coupling_size_MHz": 26.2, "highest_NQR_line_MHz": 4.05}, "Si1": {"Vzz_1e21_V_per_m2": 3.05, "asymmetry": 0.81}, "Si2": {"Vzz_1e21_V_per_m2": -3.92, "asymmetry": 0.27}}}, "structure": {"cell": {"a": 6.748, "b": 6.776, "c": 6.563, "beta": 109.3}, "sites": [["Ti", "4e", 0.3135, 0.172, 0.4393], ["Nb", "2a", 0, 0, 0], ["Nb", "4e", 0.2494, 0.6816, 0.2554], ["Si", "4e", 0.0207, 0.1279, 0.6301], ["Si", "4e", 0.4257, 0.5282, 0.6489]], "relaxed_in": "r²SCAN", "starting_structure": "a calculated one from the Alexandria database"}, "ground_state": {"method": "r²SCAN", "program": "dft", "energy_above_hull_meV_per_atom": 47, "magnetic_order": "none"}, "notes_on_the_results": {"notes": ["By Löwdin's projections, Nb1's d orbitals hold 4.45 electrons, and dxy + dx²−y² − (dxz + dyz)/2 − dz² is +0.01, with z along the axis of Vzz; Nb2's d orbitals hold 4.60 electrons, and dxy + dx²−y² − (dxz + dyz)/2 − dz² is −0.06, with z along the axis of Vzz. These counts move charge from anions to cations, so they compare only between sites with like neighbours, and to about 0.03 electron. A positive imbalance makes Vzz more positive, but uneven p orbitals, which aren't counted, often outweigh it.", "At Ti, Si1 and Si2, a coarser mesh of k-points may change the gradient by up to a quarter, or by 0.04 × 10²¹ V/m² where it is small.", "Where the asymmetry is near 1, Vzz's sign and axis say little."]}, "run_times": {"this_property": ["r²SCAN single point with electric field gradients, 2 runs (18 atoms): 17 s (336 k-points) and 32 s (650 k-points) on 16 vCPUs (AMD EPYC).", "r²SCAN single point (18 atoms, 336 k-points): 20 s on 16 vCPUs (AMD EPYC).", "Together these used 18 vCPU-minutes."]}}